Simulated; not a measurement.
{"formula": "Ta6MnAl", "space_group": "Pm-3", "property": "magnetic ground state among collinear orders", "method": {"name": "r²SCAN", "program": "dft", "known_error": "On metals of V to Ni other than oxides and halides in our tests, it told rightly whether a magnet has a net moment or is an antiferromagnet in 82 of 96, made strong magnets' net moments 14% too large on average, and gave moments to 13 of 22 that have no magnetic order. Its competing phases and elements may have used any of our builds. Put on one zero, their energies agreed within 0.13 meV per atom in nine of ten, but about one magnetic run in fifty ended in another state."}, "notes": ["The moments are spins alone, and a site's is that within a sphere whose radius is about 0.4 of its atom's shortest bond.", "The values with spin–orbit coupling rest on a further run, with no atom moved and the spins started along c. All the others leave it out.", "Moments that are too large can reverse the polarisation's sign, as they do in iron.", "In our tests r²SCAN made most magnetic metals' net moments too large, a few by over half. A weak moment can be several times too large, and even a large one may not be real."], "caution": "Some of these results are doubtful; see the notes after them.", "values": {"magnetic_order": "ferrimagnetic", "kind_of_order_is_decided_in_this_method": true, "net_moment_μB_per_formula_unit": 0.65, "magnetisation_T": 0.055, "site_moments_μB": {"Ta": -0.19, "Mn": 3.0}, "spin_polarisation_at_fermi_level_percent": -20, "with_spin_orbit": {"sizes_of_spin_moments_μB": {"Ta": 0.19, "Mn": 2.99}, "net_spin_moment_μB_per_formula_unit": 0.63}, "without_it_on_the_same_k_points": {"sizes_of_spin_moments_μB": {"Ta": 0.2, "Mn": 2.99}, "net_spin_moment_μB_per_formula_unit": 0.58}, "list_of_orders": [{"order": "parallel spins", "energy_meV_per_magnetic_atom": 0}, {"order": "spins opposed in 1/6 of the Mn–Mn pairs at 5.16 Å", "energy_meV_per_magnetic_atom": 70}, {"order": "spins opposed in 1/3 of the Mn–Mn pairs at 5.16 Å", "energy_meV_per_magnetic_atom": 126}, {"order": "spins opposed in 2/3 of the Mn–Mn pairs at 5.16 Å", "energy_meV_per_magnetic_atom": 167}, {"order": "spins opposed in all of the Mn–Mn pairs at 5.16 Å", "energy_meV_per_magnetic_atom": 180}]}, "structure": {"cell": {"a": 5.156}, "sites": [["Ta", "6f", 0.2473, 0, 0.5], ["Mn", "1a", 0, 0, 0], ["Al", "1b", 0.5, 0.5, 0.5]], "relaxed_in": "r²SCAN", "starting_structure": "a calculated one from the Alexandria database"}, "ground_state": {"method": "r²SCAN", "program": "dft", "energy_above_hull_meV_per_atom": 47}, "notes_on_the_results": {"notes": ["By their coarse meshes of k-points, the list's energies can be several meV off.", "The polarisation is averaged over about 0.1 eV, and is negative since it favours the minority spin.", "The sites' moments are largely cancelled by an opposed spin that is spread over the other atoms and between them.", "This is the lowest state found from five collinear starts. The list's distances and energies, per Mn, are from rougher runs with fewer k-points, on the structure relaxed from parallel spins. With the two compared states relaxed and with the full k-points, the best other state of short period whose large spins aren't parallel (spins opposed in 1/3 of the pairs at 5.16 Å) lies 120 meV per Mn higher. An order that turns over less often, as with two layers up and two down, or unevenly, as with one spin in four, lies closer to parallel spins, at +66 meV per Mn with the full k-points, but isn't counted as the best other state."]}}